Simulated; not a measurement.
{"formula": "InS", "space_group": "I4/mmm", "property": "electronic permittivity and Born charges", "method": {"name": "HSE06 perturbation theory, with the ions held, on the structure from r²SCAN", "program": "dft", "known_error": "In our tests of HSE06 on 19 crystals without moments, the electronic permittivity was typically 2% from the measured one, and at worst 35% too low."}, "notes": ["The indices and the reflectance, at normal incidence, hold well below the gap and above the vibrations, and the polarisability is by Clausius and Mossotti's relation. A single permittivity is a mean over directions, and the single index and the reflectance follow from the mean electronic permittivity. The principal indices are listed lowest first, and the birefringence is their spread.", "Tensors have x along a and y in the plane of a and b, and a Born tensor is that of the atom at its site's listed position, with a row for each direction of the field."], "caution": "Some of these results are doubtful; see the notes after them.", "values": {"electronic_permittivity": 10.7, "refractive_index": 3.28, "principal_refractive_indices": [3.19, 3.19, 3.444], "birefringence": 0.254, "reflectance_below_the_gap": 0.283, "electronic_polarisability_Å3_per_formula_unit": 8.15, "electronic_permittivity_tensor": [[10.2, 0, 0], [0, 10.2, 0], [0, 0, 11.9]], "born_charges_e": [{"site": "In", "mean": 3.56, "tensor": [[3.91, 0, 0], [0, 3.91, 0], [0, 0, 2.85]]}, {"site": "S", "mean": -3.56, "tensor": [[-3.91, 0, 0], [0, -3.91, 0], [0, 0, -2.85]]}]}, "structure": {"cell": {"a": 3.98, "c": 11.274}, "sites": [["In", "4e", 0, 0, 0.1239], ["S", "4e", 0, 0, 0.3481]], "relaxed_in": "r²SCAN", "starting_structure": "a calculated one from the Materials Cloud three-dimensional crystals database, as copied in the data set Massive Atomic Diversity"}, "ground_state": {"method": "r²SCAN", "program": "dft", "energy_above_hull_meV_per_atom": 44, "magnetic_order": "none"}, "notes_on_the_results": {"notes": ["Where the gap without exact exchange is narrow or closed, as it is here, HSE06's electronic permittivity can be far off.", "The structure's stability wasn't tested in HSE06. In r²SCAN a vibration at Γ is imaginary, at 32i cm⁻¹.", "The remaining notes are on the crystal's structure and ground state.", "The crystal lies 44 meV per atom above another structure of this formula, one built by analogy with a form of InSe, in space group P6_3/mmc.", "Another structure of this formula, a measured one (COD 1540925) in space group Pnnm, lies 39 meV per atom below the crystal.", "In r²SCAN, a gap as narrow as this crystal's is often half the real one, or less."]}, "run_times": {"this_property": ["HSE06 single point (4 atoms, 100 k-points): 11 s on 16 vCPUs (AMD EPYC).", "HSE06 DFPT permittivity and Born charges with their ground state (4 atoms, 100 k-points, 2,240-point k-mesh for the field's response in a reduced basis, 3×3×3 k-mesh for the exact exchange in that response): 17 min on 32 vCPUs (Intel Xeon).", "Together these used 9.1 vCPU-hours."]}}